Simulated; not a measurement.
{"formula": "Sc2CoRh", "space_group": "P4/mmm", "property": "Bader charges", "method": {"name": "r²SCAN, with Bader's analysis of the density", "program": "our DFT code", "known_error": "In our tests on over 100 crystals, our DFT code's and VASP's mean charges of an element differed by 0.01 e in the median, and by about 0.3 e at most, in perchlorates, where our DFT code's match a calculation with all the electrons."}, "notes": ["A Bader charge is not an oxidation state: in a salt it's usually smaller, and in an alloy it also counts how the atoms share the space.", "Our own script averages the atoms' charges, and gives any maximum of the density on a bond between two like atoms of a non-metal or metalloid to those atoms.", "Electrons between the atoms, as in an electride, count as an atom's unless the density has a maximum there.", "The remaining notes are on the crystal's structure and ground state.", "r²SCAN can give a metal moments that are too large, or that the real one lacks, and can choose the wrong order."], "caution": "The crystal's structure or ground state is in some doubt; see the notes after the results.", "values": {"mean_charges_e": {"Sc": 1.5, "Co": -1.38, "Rh": -1.61}, "mean_basin_volumes_Å3": {"Sc": 10.4, "Co": 20.1, "Rh": 23.2}}, "structure": {"cell": {"a": 3.168, "c": 6.388}, "sites": [["Sc", "2g", 0, 0, 0.2435], ["Co", "1c", 0.5, 0.5, 0], ["Rh", "1d", 0.5, 0.5, 0.5]], "relaxed_in": "r²SCAN", "starting_structure": "a calculated one from the Alexandria database"}, "ground_state": {"method": "r²SCAN", "program": "our DFT code", "energy_above_hull_meV_per_atom": 0, "magnetic_order": "ferromagnetic"}, "notes_on_the_results": {"notes": ["The remaining notes are on the crystal's structure and ground state.", "Learned potentials relaxed some other structures of this formula and put them higher, and DFT didn't calculate them, so one may still be lower."]}, "run_times": {"this_property": ["Our DFT code, r²SCAN single point with Bader charges (4 atoms, 3,600 k-points, spin-polarised): 1.8 min on 4 vCPUs (AMD EPYC)."]}}